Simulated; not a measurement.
{"formula": "Pd6Ag2BP", "space_group": "R-3", "property": "electric field gradients and quadrupole couplings", "method": {"name": "r²SCAN", "program": "dft", "known_error": "In our tests on 74 crystals, 83 quadrupole couplings of various elements lay typically 10% from the measured ones, and within 25% four times in five, though small ones can be far off."}, "notes": ["The gradients are for atoms at rest. Vzz is the tensor's principal value of largest size. A coupling is the size of eQVzz/h, for the isotope's tabulated quadrupole moment Q (Stone, IAEA, INDC(NDS)-0833, 2021)."], "caution": "Some of these results are doubtful; see the notes after them.", "structure": {"cell": {"a": 6.437, "c": 12.684}, "sites": [["Pd", "18f", 0.0509, 0.4393, 0.7648], ["Ag", "6c", 0, 0, 0.2878], ["B", "3a", 0, 0, 0], ["P", "3b", 0, 0, 0.5]], "relaxed_in": "r²SCAN", "starting_structure": "a calculated one from the Alexandria database"}, "values": {"sites": {"Pd": {"Vzz_1e21_V_per_m2": null}, "Ag": {"Vzz_1e21_V_per_m2": -2.85, "asymmetry": 0.01}, "B": {"Vzz_1e21_V_per_m2": -0.09, "asymmetry": 0.02, "Vzz_axis": "along c", "isotope": "11B", "quadrupole_coupling_size_MHz": 0.091, "highest_NQR_line_MHz": 0.046}, "P": {"Vzz_1e21_V_per_m2": 4.13, "asymmetry": 0.0}}}, "ground_state": {"method": "r²SCAN", "program": "dft", "energy_above_hull_meV_per_atom": 59, "magnetic_order": "none"}, "notes_on_the_results": {"notes": ["In 10²¹ V/m², Vzz comes out as +1.53 (asymmetry 0.80) at Pd. That isn't given as a value, since it's what is left of large parts that cancel, on which our codes have disagreed.", "By Löwdin's projections, B's p orbital along the axis of Vzz holds 0.85 electrons, and the two across it 0.83 each on average. These counts move charge from anions to cations, so they compare only between sites with like neighbours, and to about 0.03 electron. In our tests an imbalance of under 0.2 electron followed the gradient poorly.", "At Ag and P, a coarser mesh of k-points may change the gradient by up to a quarter, or by 0.04 × 10²¹ V/m² where it is small.", "The remaining notes are on the crystal's structure and ground state.", "The crystal's relaxation moved far from the starting structure.", "The crystal's relaxation began in space group P-1 with 10 atoms in the primitive cell, and ended within 0.03 Å of the higher symmetry of space group R-3."]}, "run_times": {"this_property": ["r²SCAN single point with electric field gradients, 2 runs (10 atoms): 32 s (1,300 k-points) and 89 s (2,704 k-points) on 16 vCPUs (AMD EPYC).", "r²SCAN single point (10 atoms, 640 k-points): 30 s on 16 vCPUs (AMD EPYC).", "Together these used 40 vCPU-minutes."]}}